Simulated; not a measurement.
{"formula": "Bi2Ru2O7", "space_group": "Fd-3m", "property": "electron–phonon coupling and superconductivity", "method": {"name": "An attempt at harmonic phonons and their coupling to the electrons by linear response in r²SCAN, without spin–orbit coupling", "program": "dft", "known_error": "In our tests, several metals that have been made had an imaginary phonon in PBEsol, and of the 48 that didn't, three had one in r²SCAN."}, "notes": ["The run wasn't on the structure given, but on the one to which it relaxes again in r²SCAN without moments.", "The remaining notes are on the crystal's structure and ground state.", "Without a U, r²SCAN can turn an insulating oxide or halide with moments into a metal.", "The magnetic orders were compared without spin–orbit coupling, which is strong on Ru, and can change which is lowest.", "r²SCAN can give a metal moments that are too large, or that the real one lacks, and can choose the wrong order."], "caution": "The crystal's structure or ground state is in some doubt; see the notes after the results.", "structure": {"origin_choice": 2, "cell": {"a": 10.333}, "sites": [["Bi", "16c", 0, 0, 0], ["Ru", "16d", 0.5, 0.5, 0.5], ["O", "8a", 0.125, 0.125, 0.125], ["O", "48f", 0.4221, 0.125, 0.125]], "relaxed_in": "r²SCAN", "starting_structure": "a calculated one from the Materials Project"}, "values": {"electron_phonon_coupling_lambda": null, "superconducting_temperature_K": null}, "ground_state": {"method": "r²SCAN", "program": "dft", "energy_above_hull_meV_per_atom": 8, "magnetic_order": "antiferromagnetic"}, "notes_on_the_results": {"notes": ["No value is given. The ground state has moments, which a run in PBEsol didn't keep, and this calculation is of the crystal without them.", "In r²SCAN it has an imaginary harmonic phonon, of 12.8i meV at Γ. The crystal may distort, or be held by its atoms' own motion, or the functional may be wrong. Over the two modes of that frequency, O has 97% of the atoms' mean square displacement. Of the mean square motion between O and its nearest neighbours (Bi and Ru), 17% is along the bonds and the rest across them. The run stops at the first phonon past about 2.5i meV, so any that it hadn't reached may be more strongly imaginary.", "The remaining notes are on the crystal's structure and ground state.", "One compound that might be among its lowest competing phases, Bi₁₅Ru₁₆O₅₅ (from the Materials Project, space group Cm, with 172 atoms in its primitive cell), went uncalculated, so the energy above the hull may be too low.", "In its magnetic order, a distortion shifts atoms by up to 0.01 Å, which is averaged out in the structure that is given."]}, "run_times": {"this_property": ["r²SCAN single point, 3 runs (22 atoms): from 9 s (4×4×4 k-mesh) to 19 s (7×7×7 k-mesh) on 4 vCPUs (AMD EPYC), summing to 45 s.", "r²SCAN relaxation (22 atoms, 4×4×4 k-mesh, 5 steps): 15 s on 4 vCPUs (AMD EPYC).", "r²SCAN DFPT electron–phonon coupling with its ground state, Boltzmann resistivity and Eliashberg equations, stopped early after an imaginary phonon (22 atoms, 4×4×4 k-mesh, 2×2×2 q-mesh): 4.5 min on 60 vCPUs (Intel Xeon).", "Together these used 4.6 vCPU-hours."]}}